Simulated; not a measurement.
{"series": "Binding of SO₄²⁻, to give Co(II) with n × sulfate, at a net charge of +2 − 2n", "what_changes": "the number of ligands, n", "about": "These values are gathered from the members' own records, and the series may have further members that aren't given here. A pair of members is compared in the methods that have both. The methods disagree on it if two put it in opposite orders, each by more than any stated margin, and it's otherwise too close to tell if one is within that margin. Signs are counted likewise. A percentage is null where the mean size is within the margin. Agreement between methods doesn't show that they're right.", "quantities": [{"quantity": "log₁₀ K of binding, with 12 outer waters", "methods_and_checks": ["Single points in def2-TZVPD and SMD water, with any CCSD(T) in a local approximation (DLPNO) and near its basis limit, on B3LYP-D4's structures and vibrations of the lowest forms that a learned potential proposed, at 25 °C. Any CCSD(T) has ωB97M-V's outer waters. All methods share their arrangements, which scatter by about 6 kJ/mol a solute, so small differences between members may be chance. Against 553 binding constants that were measured, or follow from measured constants, ωB97M-V's values with 12 outer waters were 2.5 powers of ten off on average (50% of their mean size), with a mean error of +1.8. The other methods' average misses were: PBE0-D3(BJ) 3.3, r²SCAN-D4 2.9, CCSD(T) 2.5 (on 131). Between like-charged cases that differ only in the ion or the ligand, the 2741 changes were off by 67% of their measured mean size, and 92% of the 1754 of a power of ten or more had the right sign. Within one oxidation state, the 2708 changes were off by 67% of their measured mean size, and 92% of the 1736 of a power of ten or more had the right sign. The check of ωB97M-V, whose marks were 2 powers of ten, 50% and 85%, was missed."], "members": [{"member": "n = 1", "note": "[Co(H₂O)₆]²⁺ + SO₄²⁻ ⇌ [Co(SO₄)(H₂O)₅] + H₂O.", "ωB97M-V": 4.7, "PBE0-D3(BJ)": 6.3, "r²SCAN-D4": 6.0}, {"member": "n = 2", "note": "[Co(SO₄)(H₂O)₅] + SO₄²⁻ ⇌ [Co(SO₄)₂(H₂O)₄]²⁻ + H₂O.", "ωB97M-V": 2.4, "PBE0-D3(BJ)": 2.8, "r²SCAN-D4": 2.0}], "agreement": {"margin": 0.5, "all methods": {"on_each_member's_sign": {"agree": 2, "disagree": 0}, "on_each_pair's_order": {"agree": 1, "disagree": 0}}, "PBE0-D3(BJ) against ωB97M-V": {"on_each_member's_sign": {"agree": 2, "disagree": 0}, "on_each_pair's_order": {"agree": 1, "disagree": 0}, "mean_difference": 1.0, "mean_absolute_difference_as_percent_of_the_mean_size": 28.2, "mean_absolute_difference_in_changes_between_members_as_percent_of_their_mean_size": 52.2}, "r²SCAN-D4 against ωB97M-V": {"on_each_member's_sign": {"agree": 2, "disagree": 0}, "on_each_pair's_order": {"agree": 1, "disagree": 0}, "mean_difference": 0.45, "mean_absolute_difference_as_percent_of_the_mean_size": 23.9, "mean_absolute_difference_in_changes_between_members_as_percent_of_their_mean_size": 73.9}}}, {"quantity": "log₁₀ K of binding, with no outer waters", "methods_and_checks": ["Single points in def2-TZVPD and SMD water, with any CCSD(T) in a local approximation (DLPNO) and near its basis limit, on B3LYP-D4's structures and vibrations of the lowest forms that a learned potential proposed, at 25 °C. Each species' form was chosen by ωB97M-V, allowing for outer waters, and so needn't be its lowest without them, or in another method. Against 553 binding constants that were measured, or follow from measured constants, ωB97M-V's values with no outer waters were 9.3 powers of ten off on average (185% of their mean size), with a mean error of +9.3. The other methods' average misses were: PBE0-D3(BJ) 10.0, r²SCAN-D4 10.1, LC-ωPBE-D3(BJ) 10.4, CCSD(T) 9.1 (on 188). Between like-charged cases that differ only in the ion or the ligand, the 2741 changes were off by 121% of their measured mean size, and 93% of the 1754 of a power of ten or more had the right sign. Within one oxidation state, the 2708 changes were off by 120% of their measured mean size, and 93% of the 1736 of a power of ten or more had the right sign. The check of ωB97M-V, whose marks were 2 powers of ten, 50% and 85%, was missed."], "members": [{"member": "n = 1", "note": "[Co(H₂O)₆]²⁺ + SO₄²⁻ ⇌ [Co(SO₄)(H₂O)₅] + H₂O.", "ωB97M-V": 10.2, "PBE0-D3(BJ)": 11.0, "r²SCAN-D4": 11.8, "LC-ωPBE-D3(BJ)": 10.3}, {"member": "n = 2", "note": "[Co(SO₄)(H₂O)₅] + SO₄²⁻ ⇌ [Co(SO₄)₂(H₂O)₄]²⁻ + H₂O.", "ωB97M-V": 6.9, "PBE0-D3(BJ)": 7.6, "r²SCAN-D4": 8.4, "LC-ωPBE-D3(BJ)": 6.9}], "agreement": {"margin": 0.5, "all methods": {"on_each_member's_sign": {"agree": 2, "disagree": 0}, "on_each_pair's_order": {"agree": 1, "disagree": 0}}, "PBE0-D3(BJ) against ωB97M-V": {"on_each_member's_sign": {"agree": 2, "disagree": 0}, "on_each_pair's_order": {"agree": 1, "disagree": 0}, "mean_difference": 0.75, "mean_absolute_difference_as_percent_of_the_mean_size": 8.8, "mean_absolute_difference_in_changes_between_members_as_percent_of_their_mean_size": 3.0}, "r²SCAN-D4 against ωB97M-V": {"on_each_member's_sign": {"agree": 2, "disagree": 0}, "on_each_pair's_order": {"agree": 1, "disagree": 0}, "mean_difference": 1.55, "mean_absolute_difference_as_percent_of_the_mean_size": 18.1, "mean_absolute_difference_in_changes_between_members_as_percent_of_their_mean_size": 3.0}, "LC-ωPBE-D3(BJ) against ωB97M-V": {"on_each_member's_sign": {"agree": 2, "disagree": 0}, "on_each_pair's_order": {"agree": 1, "disagree": 0}, "mean_difference": 0.05, "mean_absolute_difference_as_percent_of_the_mean_size": 0.6, "mean_absolute_difference_in_changes_between_members_as_percent_of_their_mean_size": 3.0}}}, {"quantity": "the product's shortest bond from the centre to that ligand, in Å", "methods_and_checks": ["B3LYP-D4 in C-PCM water, with no outer waters. Each species' form was chosen by ωB97M-V, allowing for outer waters, and so needn't be its lowest without them, or in another method."], "members": [{"member": "n = 1", "note": "In [Co(SO₄)(H₂O)₅].", "B3LYP-D4": 2.071}, {"member": "n = 2", "note": "In [Co(SO₄)₂(H₂O)₄]²⁻.", "B3LYP-D4": 2.079}]}]}